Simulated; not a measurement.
{"formula": "Ir11Zn6B5", "space_group": "Pmm2", "property": "Bader charges", "method": {"name": "r²SCAN, with Bader's analysis of the density", "program": "our DFT code", "known_error": "In our tests on over 100 crystals, our DFT code's and VASP's mean charges of an element differed by 0.01 e in the median, and by about 0.3 e at most, in perchlorates, where our DFT code's match a calculation with all the electrons."}, "notes": ["Sites are numbered by element in the order of the structure's list, and are given only where an element's atoms differ by 0.05 e or more.", "A Bader charge is not an oxidation state: in a salt it's usually smaller, and in an alloy it also counts how the atoms share the space.", "Our own script averages the atoms' charges, and gives any maximum of the density on a bond between two like atoms of a non-metal or metalloid to those atoms.", "Electrons between the atoms, as in an electride, count as an atom's unless the density has a maximum there.", "The values leave out spin–orbit coupling."], "structure": {"cell": {"a": 2.871, "b": 11.275, "c": 8.436}, "sites": [["Ir", "1a", 0, 0, 0], ["Ir", "2g", 0, 0.1204, 0.2742], ["Ir", "2g", 0, 0.1207, 0.7038], ["Ir", "2g", 0, 0.319, 0.5016], ["Ir", "2g", 0, 0.35, 0.8337], ["Ir", "2g", 0, 0.3594, 0.1783], ["Zn", "1c", 0.5, 0, 0.4842], ["Zn", "1d", 0.5, 0.5, 0.0006], ["Zn", "1d", 0.5, 0.5, 0.3601], ["Zn", "1d", 0.5, 0.5, 0.6578], ["Zn", "2h", 0.5, 0.2007, 0.0149], ["B", "1c", 0.5, 0, 0.8198], ["B", "2h", 0.5, 0.2562, 0.3157], ["B", "2h", 0.5, 0.2662, 0.6843]], "relaxed_in": "r²SCAN", "starting_structure": "a calculated one from the Materials Project"}, "values": {"mean_charges_e": {"Ir": -0.48, "Zn": 0.67, "B": 0.26}, "charges_of_unlike_sites_e": {"Ir1": -0.51, "Ir2": -0.42, "Ir3": -0.32, "Ir4": -0.41, "Ir5": -0.64, "Ir6": -0.61, "Zn1": 0.66, "Zn2": 0.5, "Zn3": 0.63, "Zn4": 0.65, "Zn5": 0.78}, "mean_basin_volumes_Å3": {"Ir": 16.6, "Zn": 10.1, "B": 6.0}}, "ground_state": {"method": "r²SCAN", "program": "our DFT code", "energy_above_hull_meV_per_atom": 0, "magnetic_order": "none"}, "run_times": {"this_property": ["Our DFT code, r²SCAN single point with Bader charges (22 atoms, 360 k-points): 32 s on 16 vCPUs (AMD EPYC)."]}}